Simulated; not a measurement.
{"formula": "C11H11NO3S", "space_group": "P-1", "property": "effective masses", "method": {"name": "r²SCAN+rVV10 without spin–orbit coupling or phonons, as the bare bands' conductivity masses, averaged over each edge's carriers at 300 K", "program": "The DFT code and BoltzTraP2 26.3.1"}, "notes": ["A carrier's mass is the harmonic mean over directions.", "The distance to the next band is the least at one k-point, among the states within 0.1 eV of the edge.", "Values are capped at 50 mₑ. A heavier mass is only rough, and the interpolation's noise can make it far too light.", "Coordinates of k are in the reciprocal axes of the conventional cell.", "The remaining notes are on the crystal's structure and ground state.", "In a crystal of molecules, the gap in r²SCAN+rVV10 was typically 35 to 45% narrower than by G₀W₀ in our tests."], "caution": "Some of these results are doubtful; see the notes after them.", "values": {"electron_mass_mₑ": 8.1, "electron_masses_by_direction_mₑ": {"at 10° from a": 3.9, "at 22° from [011]": 15, "at 2° from [01−1]": 22}, "electron_density_of_states_mass_mₑ": 8.5, "effective_density_of_conduction_states_at_300_K_per_cm3": 6.2e+20, "conduction_bottom_at": "near k = (−0.25, 0.21, 0.48)", "distance_to_the_next_conduction_band_eV": 0.03, "hole_mass_mₑ": 8.6, "hole_masses_by_direction_mₑ": {"along b": 2.9, "at 4° from the normal to the ab plane": "over 50", "normal to the bc plane": "over 50"}, "hole_density_of_states_mass_mₑ": 11, "effective_density_of_valence_states_at_300_K_per_cm3": 9.2e+20, "valence_top_at": "zone-boundary point k = (0.5, 0, 0)", "distance_to_the_next_valence_band_eV": 0.3}, "structure": {"cell": {"a": 7.151, "b": 7.211, "c": 10.277, "alpha": 84.33, "beta": 84.67, "gamma": 70.12}, "sites": [["C", "2i", 0.0445, 0.1792, 0.0911], ["C", "2i", 0.0559, 0.3042, 0.8277], ["C", "2i", 0.1243, 0.6335, 0.0984], ["C", "2i", 0.1286, 0.697, 0.9667], ["C", "2i", 0.1701, 0.0011, 0.3035], ["C", "2i", 0.1814, 0.7963, 0.7266], ["C", "2i", 0.1839, 0.2662, 0.4423], ["C", "2i", 0.2246, 0.1173, 0.0168], ["C", "2i", 0.2282, 0.181, 0.8847], ["C", "2i", 0.2995, 0.111, 0.346], ["C", "2i", 0.3129, 0.3783, 0.4753], ["H", "2i", 0.0631, 0.3515, 0.7247], ["H", "2i", 0.0513, 0.3691, 0.3976], ["H", "2i", 0.1002, 0.9426, 0.3889], ["H", "2i", 0.1396, 0.1928, 0.5316], ["H", "2i", 0.258, 0.5387, 0.1433], ["H", "2i", 0.259, 0.8765, 0.2471], ["H", "2i", 0.358, 0.0195, 0.0607], ["H", "2i", 0.3662, 0.135, 0.8241], ["H", "2i", 0.357, 0.1825, 0.2603], ["H", "2i", 0.4272, 0.0028, 0.3922], ["H", "2i", 0.4439, 0.5618, 0.4019], ["O", "2i", 0.2425, 0.8253, 0.6145], ["O", "2i", 0.3392, 0.5045, 0.3805], ["O", "2i", 0.3902, 0.3497, 0.5809], ["N", "2i", 0.0119, 0.1285, 0.2228], ["S", "2i", 0.3319, 0.6462, 0.853]], "relaxed_in": "r²SCAN+rVV10", "starting_structure": "a measured one from the Crystallography Open Database"}, "ground_state": {"method": "r²SCAN+rVV10", "program": "dft", "energy_above_hull_meV_per_atom": 155, "magnetic_order": "none"}, "notes_on_the_results": {"notes": ["Holes, whose edge lies at the zone-boundary point k = (0.5, 0, 0): 2.91 mₑ along b, 240 at 4° from the normal to the ab plane and 650 normal to the bc plane, with a harmonic mean of 8.59. Their density-of-states mass, with all bands and valleys, is 11.0 mₑ. At the edge's own wavevector, the next band lies 0.51 eV lower. Among the states within 0.1 eV of the edge, that vertical distance falls to about 0.30 eV.", "HSE06 puts the valence top at Γ, so the holes' masses may differ from these.", "The remaining notes are on the crystal's structure and ground state.", "Its volume ends 7% smaller than in the measured structure from which it began. The calculation leaves out thermal and zero-point expansion."], "on_the_method": {"known_error": "We have no test on crystals of molecules or on bands as narrow as its electrons' and holes', whose masses depend strongly on the functional, and whose real carriers often hop as small polarons."}}, "run_times": {"this_property": ["r²SCAN+rVV10 single point with band energies, 6 runs (54 atoms, 24 k-points): from 9 s (bands at 1 k-point) to 46 s (bands at 320 k-points) on 16 vCPUs (AMD EPYC), summing to 2.5 min.", "BoltzTraP2, band interpolation and Boltzmann transport (54 atoms, 7 bands, 329 irreducible k-points): 5 s on 4 vCPUs (AMD EPYC).", "Together these used 40 vCPU-minutes."]}}